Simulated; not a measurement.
{"formula": "Y4IrTe2S", "space_group": "P2/m", "property": "plasma frequency and Fermi velocity", "method": {"name": "r²SCAN+rVV10", "program": "The DFT code and BoltzTraP2 26.3.1", "known_error": "In our tests on 28 metals, its plasma frequencies missed the measured ones by 13% in the median and were mostly too high, most of all in the magnets Fe and FeSn, at 1.7 and 2.6 times the measured."}, "notes": ["BoltzTraP2 interpolated the bands from 280 irreducible k-points. The sums over the Fermi surface are at 300 K, without spin–orbit coupling. The plasma frequency is Drude's, unscreened. All electrons are taken to have one mean free path λ, which isn't calculated. Correlations that make electrons heavier are left out."], "values": {"plasma_frequency_eV": 2.77, "rms_fermi_velocity_1e5_m_per_s": 3.66, "resistivity_times_mean_free_path_1e-16_ohm_m2": 24.7, "lowest_plasma_frequency_eV": 2.49, "highest_plasma_frequency_eV": 2.99, "resistivity_times_mean_free_path_along_best_axis_1e-16_ohm_m2": 21.2, "resistivity_times_mean_free_path_along_worst_axis_1e-16_ohm_m2": 30.9}, "structure": {"cell": {"a": 7.254, "b": 4.084, "c": 7.419, "beta": 108.7}, "sites": [["Y", "2m", 0.2554, 0, 0.7871], ["Y", "2n", 0.224, 0.5, 0.2052], ["Ir", "1a", 0, 0, 0], ["Te", "1f", 0, 0.5, 0.5], ["Te", "1g", 0.5, 0, 0.5], ["S", "1e", 0.5, 0.5, 0]], "relaxed_in": "r²SCAN+rVV10", "starting_structure": "a calculated one from the Alexandria database"}, "ground_state": {"method": "r²SCAN+rVV10", "program": "dft", "energy_above_hull_meV_per_atom": 37, "magnetic_order": "none"}, "notes_on_the_results": {"notes": ["The plasma frequency is 2.99 eV along b, 2.80 at 6° from the normal to the ab plane and 2.49 at 6° from a, with a root mean square of 2.77. On their own k-mesh, these sums have 0.57 states per eV and atom at the Fermi level.", "The resistivity times λ is 21.2 × 10⁻¹⁶ Ω m² along b, 23.7 at 5° from the normal to the ab plane and 30.9 at 5° from a, with a harmonic mean of 24.7."]}, "run_times": {"this_property": ["r²SCAN+rVV10 single point with band energies, 3 runs (8 atoms, 240 k-points): from 9 s (bands at 113 k-points) to 16 s (bands at 320 k-points) on 16 vCPUs (AMD EPYC), summing to 36 s.", "BoltzTraP2, band interpolation and Boltzmann transport, 2 runs (8 atoms, 3 bands): 3 s (113 irreducible k-points) and 4 s (280 irreducible k-points) on 4 vCPUs (AMD EPYC).", "Together these used 10 vCPU-minutes."]}}